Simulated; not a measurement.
{"formula": "Ti6GaC3", "space_group": "P2_1/m", "property": "magnetic moments under pressure", "method": {"name": "r²SCAN, from cells of slightly less and more volume with the shape and atoms relaxed, at 0 K", "program": "dft", "known_error": "In our tests of r²SCAN on three strongly magnetic metals, the net moment's fall with pressure was within 12% of the measured one in two of them, but three times too small in YFe₂, and in 29 crystals whose d ln m/d ln V was 1 or more, another meta-GGA found no magnetic order in half, and typically differed by a factor of two in the rest."}, "caution": "The crystal's structure or ground state is in some doubt; see the notes after the results.", "values": {"log_moment_slope_with_log_volume": 0.05, "hydrostatic_bulk_modulus_GPa": 152}, "structure": {"cell": {"a": 8.971, "b": 3.061, "c": 9.833, "beta": 103.33}, "sites": [["Ti", "2e", 0.024, 0.25, 0.1293], ["Ti", "2e", 0.1776, 0.25, 0.7445], ["Ti", "2e", 0.3075, 0.25, 0.2918], ["Ti", "2e", 0.4212, 0.25, 0.5858], ["Ti", "2e", 0.7081, 0.25, 0.9727], ["Ti", "2e", 0.8823, 0.25, 0.5409], ["Ga", "2e", 0.5485, 0.25, 0.1737], ["C", "2e", 0.1326, 0.25, 0.9487], ["C", "2e", 0.6522, 0.25, 0.5635], ["C", "2e", 0.9808, 0.25, 0.3475]], "relaxed_in": "r²SCAN", "starting_structure": "a calculated one from the Alexandria database"}, "ground_state": {"method": "r²SCAN", "program": "dft", "energy_above_hull_meV_per_atom": 106, "magnetic_order": "ferromagnetic", "kind_of_order_is_decided_in_this_method": false}, "notes_on_the_results": {"notes": ["With 2% less and more volume (steps of 0.02 in ln V), and the shape and atoms relaxed, in the same magnetic order, the pressure changes by +3.18 and −2.91 GPa, which is a bulk modulus of 152 GPa. Each 1% of volume changes a by 0.35%, b by 0.27% and c by 0.35%, and the angles too.", "The integral of the spin density's size, which is 0.06 μB per atom, changes by +0.04% when squeezed and by +0.25% when stretched, so d ln m/d ln V is 0.05. The net moment changes by +0.003 and −0.001 μB per formula unit.", "The remaining notes are on the crystal's structure and ground state.", "The magnetic order is undecided, since a rougher run with opposed spins, which are slight within the atomic spheres, ended near or below parallel spins and wasn't followed up. DFT often gives a metal weak moments that the real one lacks, so this one's may not be real."]}, "run_times": {"this_property": ["r²SCAN relaxation in a fixed cell, 9 runs (20 atoms, 330 k-points, spin-polarised): from 57 s (3 steps) to 4.0 min (4 steps) on 16 vCPUs, summing to 17 min."]}}